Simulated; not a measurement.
{"formula": "RuSb2", "space_group": "Pnnm", "property": "point defect", "of": {"defect": "Sb vacancy"}, "method": {"name": "DD-RSH-CAM supercell at one k-point, with the atoms held where r²SCAN left them after a search in PBEsol, and corrected for its size", "program": "VASP 6.6.1, with our DFT code for the band gap and the permittivities, and pydefect 0.10.1 for the correction"}, "notes": ["Charges from +3 to −1 were calculated, in a supercell of 48 atoms whose images lie 11.1 Å apart. There, at one mean-value k-point, away from Γ, VASP relaxed eleven defect structures with PBEsol, and then, with r²SCAN, the best at each charge that the defect held. A relaxation stops, often at its first step in the second functional, once it is predicted to gain under 4 meV more in the first or 8 meV in the second, and that gain is counted. One that runs out of steps may have up to 50 meV left. The size correction (after Kumagai and Oba) uses a static permittivity of 31 to 36 by axis."], "caution": "Some of these results are doubtful; see the notes after them.", "values": {"host_band_gap_eV": 0.34, "stable_charges": null, "transition_levels": null}, "structure": {"cell": {"a": 5.979, "b": 6.714, "c": 3.214}, "sites": [["Ru", "2a", 0, 0, 0], ["Sb", "4g", 0.1825, 0.3588, 0]], "relaxed_in": "r²SCAN", "starting_structure": "a measured one from the Crystallography Open Database"}, "ground_state": {"method": "r²SCAN", "program": "our DFT code", "energy_above_hull_meV_per_atom": 0, "magnetic_order": "none"}, "notes_on_the_results": {"notes": ["VASP then ran DD-RSH-CAM on three of the defect's structures and on the perfect cell, with the atoms held. Those are the states that were stable in r²SCAN or might become so, and the hybrid hasn't tested any other charge. The valence-band top is the perfect cell's highest level, moved by r²SCAN's step from its k-point to the true top, and the gap of 0.3 eV is DD-RSH-CAM's by our DFT code. These values leave out spin–orbit coupling, which widens the ground state's gap by 0.03 eV. DD-RSH-CAM's share of exact exchange falls from 100% at short range to 5% at long range, which is the inverse of the crystal's electronic permittivity, and is half way between at 0.4 Å. Where a band edge is made of d levels whose shell isn't full, DD-RSH-CAM's gap can be far too wide: by 1 to 3 eV in the monoxides from MnO to NiO (Liu et al., 2020, J. Phys.: Condens. Matter 32, 015502). In our tests it is 0.7 eV too wide in TiO₂, whose shell is empty, and in LiCoO₂, whose cobalt has no moment, it is 6.5 eV where HSE06 gives 4.2.", "A charge of +1 isn't counted, since its last carriers are probably the band's own, which only so small a cell holds near the defect.", "As the Fermi level rises through the gap, the defect's charge seems to go from +1 to −1. (+1/−1) isn't settled: at a charge of 0, its hole might trap itself in so polar a crystal, and no distortion that would trap it was calculated. The charge of +1 may not be stable at all, since the state at a charge of 0 may lie lower.", "Counting from the valence-band top, the study from r²SCAN's energies, in HSE06's gap of 0.5 eV, has (0/−1) not settled.", "At a charge of +1, its 3 nearest Ru (at first 2.66 Å away) move about 0.15 Å outwards, and its 3 nearest Sb (at first 2.89 to 3.21 Å away) move by up to 0.3 Å outwards and 0.1 Å inwards. At a charge of −1, its 3 nearest Ru (at first 2.66 Å away) move about 0.1 Å outwards, and its 3 nearest Sb (at first 2.89 to 3.21 Å away) move by up to 0.3 Å outwards and 0.2 Å inwards.", "At a charge of +1 a carrier has a wide orbital, which in so small a cell gains up to 0.09 eV too much by exchange with itself, so it may be bound that much less.", "These further numbers aren't settled. By DD-RSH-CAM's own states, at +2, +1 and −1, (+1/−1) lies 0.11 eV above the valence-band top. The energy of so spread a hole depends on the cell. At its one k-point, the perfect crystal's highest filled level lies 0.40 eV below the valence-band top, and the hole gains up to 0.09 eV by exchange with itself.", "The remaining notes are on the crystal's structure and ground state.", "In r²SCAN, a gap as narrow as this crystal's is often half the real one, or less."], "on_the_method": {"known_error": "This sort of defect wasn't checked systematically, but donors' levels deeper than 0.1 eV were 0.4 eV from measured ones on average, and anion vacancies' 0.2 eV."}}, "run_times": {"this_property": ["Our DFT code, r²SCAN DFPT permittivity and Born charges with their ground state (6 atoms, 300 k-points, further k-points of its own for the field's response): 47 s on 16 vCPUs (AMD EPYC).", "Our DFT code, RPA@r²SCAN dielectric matrix at one q-point with its ground state (6 atoms, 4 k-points, 1,158 empty bands, 150 eV screening cutoff): 22 s on 16 vCPUs (AMD EPYC).", "Our DFT code, DD-RSH-CAM single point (6 atoms, 108 k-points): 45 s on 16 vCPUs (AMD EPYC).", "Our DFT code, DD-RSH-CAM's screened stand-in single point with band energies, 3 runs (6 atoms, 108 k-points): from 97 s (bands at 7 k-points) to 1.9 min (bands at 10 k-points) on 16 vCPUs (AMD EPYC), summing to 5.2 min.", "Our DFT code, r²SCAN single point (6 atoms, 72 k-points): 6 s on 4 vCPUs (AMD EPYC).", "Our DFT code, HSE06 single point with band energies, 3 runs (6 atoms, 108 k-points): from 66 s (bands at 7 k-points) to 93 s (bands at 9 k-points) on 16 vCPUs (AMD EPYC), summing to 4.0 min.", "Our DFT code, r²SCAN single point with band energies (6 atoms, 225 k-points, bands at 4 k-points): 10 s on 4 vCPUs (AMD EPYC).", "Our DFT code, r²SCAN DFPT Γ-point phonons, permittivity and Born charges with their ground state (6 atoms, 300 k-points, further k-points of its own for the field's response): 67 s on 16 vCPUs (AMD EPYC).", "pydefect, finite-size charge corrections, 17 runs: 1 to 2 s each on 4 vCPUs, summing to 33 s.", "Its runs, timed or not, include those on the perfect crystal, and the semilocal search for the defect's structures."]}}